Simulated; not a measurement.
{"formula": "TaNbFe2Sb2", "space_group": "Pm", "property": "electric field gradients and quadrupole couplings", "method": {"name": "r²SCAN", "program": "dft", "known_error": "In our tests on 74 crystals, 83 quadrupole couplings of various elements lay typically 10% from the measured ones, and within 25% four times in five, though small ones can be far off."}, "notes": ["The gradients are for atoms at rest. Vzz is the tensor's principal value of largest size. A coupling is the size of eQVzz/h, for the isotope's tabulated quadrupole moment Q (Stone, IAEA, INDC(NDS)-0833, 2021). A site's number counts its element's sites in the structure's order.", "Spin–orbit coupling is left out, which can move the gradients at and beside Ta and Sb. In our tests it moved some heavy elements' by next to nothing, and Bi's in Bi₂Se₃ by over half."], "caution": "Some of these results are doubtful; see the notes after them.", "values": {"sites": {"Ta1": {"Vzz_1e21_V_per_m2": 0.091, "asymmetry": 0.28, "isotope": "181Ta", "quadrupole_coupling_size_MHz": 6.99, "highest_NQR_line_MHz": 1.49}, "Ta2": {"Vzz_1e21_V_per_m2": 0.39, "asymmetry": 0.15, "isotope": "181Ta", "quadrupole_coupling_size_MHz": 29.7, "highest_NQR_line_MHz": 6.35}, "Ta3": {"Vzz_1e21_V_per_m2": 0.112, "asymmetry": 0.47, "isotope": "181Ta", "quadrupole_coupling_size_MHz": 8.57, "highest_NQR_line_MHz": 1.8}, "Ta4": {"Vzz_1e21_V_per_m2": -0.138, "asymmetry": 0.75, "isotope": "181Ta", "quadrupole_coupling_size_MHz": 10.6, "highest_NQR_line_MHz": 2.13}, "Nb1": {"Vzz_1e21_V_per_m2": -0.107, "asymmetry": 0.5, "isotope": "93Nb", "quadrupole_coupling_size_MHz": 0.828, "highest_NQR_line_MHz": 0.135}, "Nb2": {"Vzz_1e21_V_per_m2": 0.074, "asymmetry": 0.39, "isotope": "93Nb", "quadrupole_coupling_size_MHz": 0.576, "highest_NQR_line_MHz": 0.095}, "Nb3": {"Vzz_1e21_V_per_m2": -0.147, "asymmetry": 0.66, "isotope": "93Nb", "quadrupole_coupling_size_MHz": 1.14, "highest_NQR_line_MHz": 0.183}, "Nb4": {"Vzz_1e21_V_per_m2": 0.067, "asymmetry": 0.93, "isotope": "93Nb", "quadrupole_coupling_size_MHz": 0.515, "highest_NQR_line_MHz": 0.079}, "Fe1": {"Vzz_1e21_V_per_m2": -0.044, "asymmetry": 0.02}, "Fe2": {"Vzz_1e21_V_per_m2": -0.41, "asymmetry": 0.07}, "Fe3": {"Vzz_1e21_V_per_m2": 0.47, "asymmetry": 0.54}, "Fe4": {"Vzz_1e21_V_per_m2": -0.41, "asymmetry": 0.3}, "Fe5": {"Vzz_1e21_V_per_m2": -0.46, "asymmetry": 0.85}, "Fe6": {"Vzz_1e21_V_per_m2": 0.4, "asymmetry": 0.01}, "Fe7": {"Vzz_1e21_V_per_m2": 0.46, "asymmetry": 0.85}, "Fe8": {"Vzz_1e21_V_per_m2": -0.41, "asymmetry": 0.19}, "Sb1": {"Vzz_1e21_V_per_m2": 1.7, "asymmetry": 0.07, "Vzz_axis": "at 54° to its shortest bond (to Fe)", "isotope": "121Sb", "quadrupole_coupling_size_MHz": 22.4, "highest_NQR_line_MHz": 6.71}, "Sb2": {"Vzz_1e21_V_per_m2": 0.99, "asymmetry": 0.08, "Vzz_axis": "at 57° to its shortest bond (to Fe)", "isotope": "121Sb", "quadrupole_coupling_size_MHz": 13.1, "highest_NQR_line_MHz": 3.91}, "Sb3": {"Vzz_1e21_V_per_m2": 0.89, "asymmetry": 0.75, "Vzz_axis": "at 55° to its shortest bond (to Fe)", "isotope": "121Sb", "quadrupole_coupling_size_MHz": 11.7, "highest_NQR_line_MHz": 3.23}, "Sb4": {"Vzz_1e21_V_per_m2": -0.59, "asymmetry": 0.11, "Vzz_axis": "towards a neighbouring Fe", "isotope": "121Sb", "quadrupole_coupling_size_MHz": 7.81, "highest_NQR_line_MHz": 2.34}, "Sb5": {"Vzz_1e21_V_per_m2": -0.61, "asymmetry": 0.13, "Vzz_axis": "towards a neighbouring Fe", "isotope": "121Sb", "quadrupole_coupling_size_MHz": 8.05, "highest_NQR_line_MHz": 2.41}, "Sb6": {"Vzz_1e21_V_per_m2": -0.87, "asymmetry": 0.64, "Vzz_axis": "at 53° to its shortest bond (to Fe)", "isotope": "121Sb", "quadrupole_coupling_size_MHz": 11.4, "highest_NQR_line_MHz": 3.19}, "Sb7": {"Vzz_1e21_V_per_m2": -1.0, "asymmetry": 0.24, "Vzz_axis": "along c", "isotope": "121Sb", "quadrupole_coupling_size_MHz": 13.2, "highest_NQR_line_MHz": 3.9}, "Sb8": {"Vzz_1e21_V_per_m2": -1.69, "asymmetry": 0.04, "Vzz_axis": "at 54° to its shortest bond (to Fe)", "isotope": "121Sb", "quadrupole_coupling_size_MHz": 22.1, "highest_NQR_line_MHz": 6.64}}}, "structure": {"cell": {"a": 8.371, "b": 4.185, "c": 12.556, "beta": 109.47}, "sites": [["Ta", "1a", 0, 0, 0], ["Ta", "1a", 0.25, 0, 0.5], ["Ta", "1a", 0.5, 0, 0], ["Ta", "1b", 0.125, 0.5, 0.75], ["Nb", "1a", 0.75, 0, 0.5], ["Nb", "1b", 0.375, 0.5, 0.25], ["Nb", "1b", 0.6251, 0.5, 0.7501], ["Nb", "1b", 0.875, 0.5, 0.25], ["Fe", "1a", 0.1876, 0, 0.8751], ["Fe", "1a", 0.4371, 0, 0.3751], ["Fe", "1a", 0.6877, 0, 0.8753], ["Fe", "1a", 0.9381, 0, 0.3752], ["Fe", "1b", 0.0623, 0.5, 0.1246], ["Fe", "1b", 0.3121, 0.5, 0.625], ["Fe", "1b", 0.5622, 0.5, 0.1245], ["Fe", "1b", 0.8131, 0.5, 0.6252], ["Sb", "1a", 0.1249, 0, 0.2499], ["Sb", "1a", 0.3746, 0, 0.75], ["Sb", "1a", 0.6248, 0, 0.2497], ["Sb", "1a", 0.8757, 0, 0.7503], ["Sb", "1b", 0.0006, 0.5, 0.5003], ["Sb", "1b", 0.2499, 0.5, 0.9997], ["Sb", "1b", 0.4995, 0.5, 0.5001], ["Sb", "1b", 0.75, 0.5, 0]], "relaxed_in": "r²SCAN", "starting_structure": "a calculated one from the Open Quantum Materials Database"}, "ground_state": {"method": "r²SCAN", "program": "dft", "energy_above_hull_meV_per_atom": 0, "magnetic_order": "none"}, "notes_on_the_results": {"notes": ["By Löwdin's projections, Sb1's p orbital along the axis of Vzz holds 1.21 electrons, and the two across it 1.21 each on average; Sb7's p orbital along the axis of Vzz holds 1.21 electrons, and the two across it 1.21 each on average; Sb8's p orbital along the axis of Vzz holds 1.21 electrons, and the two across it 1.21 each on average. These counts move charge from anions to cations, so they compare only between sites with like neighbours, and to about 0.03 electron. In our tests an imbalance of under 0.2 electron followed the gradient poorly.", "Where the asymmetry is near 1, Vzz's sign and axis say little.", "The remaining notes are on the crystal's structure and ground state.", "Without spin–orbit coupling, a narrow gap in r²SCAN of a compound of Sb, Te, Hg or Tl can be too wide as well as too narrow."]}, "run_times": {"this_property": ["r²SCAN single point with electric field gradients (24 atoms, 120 k-points): 64 s on 16 vCPUs (AMD EPYC).", "r²SCAN single point (24 atoms, 120 k-points): 75 s on 16 vCPUs (AMD EPYC).", "Together these used 37 vCPU-minutes."]}}